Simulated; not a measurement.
{"material": "amorphous Hf₀.₇Si₀.₃O₁.₄₅N₀.₃₆ on GaN", "family": "amorphous insulators on GaN and silicon carbide", "design": {"channel": "GaN", "host": "Hf", "guest": "Si", "share": 0.3, "nitrogen": 0.2}, "what": "one cell of amorphous Hf₀.₇Si₀.₃O₁.₄₅N₀.₃₆", "formula": "Hf26N14O53Si11", "method": "Quenched from the melt with the learned potential PET-MAD, which also gave the vibrations, and relaxed with its cell in r²SCAN (our DFT code). The gap with vibrations is from one snapshot, so its difference from the gap at rest is noisy. A gap is at Γ. It passes over one filled level for every 20 anions, and up to as many empty ones that are spread over fewer than ten atoms. The optical permittivity is from r²SCAN in VASP.", "check_against_measurements": {"summary": "Barriers for holes were compared with 18 photoemission values from three groups, mostly of simple oxides on GaN. A change of insulator within one group's values was 0.63 eV off, against 1.03 eV for predicting no change, but among the metal oxides alone it was hardly better than predicting no change. Barriers for electrons failed the same check (1.6 eV off, no better than no change), and oxynitrides, the interface's own dipole and the other properties are unchecked.", "properties": {"barrier for holes": {"bar": "missed, with an error in a change of 0.63 eV, where 0.5 was allowed and predicting no change gives 1.03", "least_change_taken_as_resolved": "0.65 eV"}}, "failed": {"barrier for electrons": "an error in a change of 1.63 eV, against a bar of 0.50 and 1.60 for predicting no change"}}, "known_limit": "Against 12 measured cases on GaN and SiC, ten of this method's conduction edges were within about 0.8 eV, as often high as low. MgO's was about 3 eV too low, and that of an oxide of Al and Ti 1.5 eV too high. So a change in the barrier for electrons between insulators was no better than predicting none.", "caveats": ["By our own rule, a cell is partly crystallised if its cations' strongest Bragg peak is over half a perfect crystal's. Glassy ones have 0.15 to 0.4 of it, and some lie between.", "The hybrid's gaps of these glasses can miss those of real films by about 2 eV either way. Silica's is 9.9 eV against a measured 8.9 (Afanas'ev and Stesmans, 2000), and MgO's barriers on GaN are 2.3 eV for holes and 0.1 for electrons, against a measured 1.2 and 2.8 (Supardan and colleagues, 2019)."], "quench_ps": 13.8, "partly_crystallised": false, "density_g_cm3": 7.157, "optical_permittivity_zz": 3.952, "gap_ev": {"r2scan": 4.014, "hse06": 4.904, "dielectric_dependent_pbe0": 5.683, "dielectric_dependent_pbe0_with_vibrations": 5.543}, "cations": {"Hf": {"anions_around": 6.0, "median_bond_angstrom": 2.106}, "Si": {"anions_around": 4.0, "median_bond_angstrom": 1.663}}, "largest_force_left_ev_angstrom": 0.038, "structure_from_learned_potential": {"lattice_angstrom": [[11.134, 0.0, 0.0], [0.0, 11.134, 0.0], [0.0, 0.0, 11.134]], "sites_fractional": [["Hf", 0.52, 0.7191, 0.8444], ["Hf", 0.3794, 0.2071, 0.0292], ["O", 0.2438, 0.0826, 0.078], ["O", 0.1536, 0.7569, 0.7385], ["O", 0.9233, 0.8835, 0.4847], ["O", 0.1871, 0.7062, 0.2905], ["N", 0.0673, 0.3603, 0.082], ["Hf", 0.7674, 0.8372, 0.1489], ["O", 0.6707, 0.6548, 0.5228], ["Si", 0.5956, 0.5716, 0.0979], ["Hf", 0.986, 0.8818, 0.953], ["O", 0.4965, 0.0, 0.2892], ["Si", 0.7866, 0.1223, 0.2533], ["Si", 0.5759, 0.2824, 0.1649], ["Hf", 0.2791, 0.9222, 0.9795], ["Hf", 0.4475, 0.0056, 0.4603], ["O", 0.5956, 0.8485, 0.0818], ["O", 0.5102, 0.629, 0.2052], ["O", 0.8157, 0.816, 0.9515], ["N", 0.7554, 0.0228, 0.1407], ["O", 0.7249, 0.252, 0.7373], ["Hf", 0.6072, 0.0188, 0.997], ["Hf", 0.8231, 0.6288, 0.929], ["O", 0.4345, 0.301, 0.2061], ["Si", 0.6741, 0.3295, 0.3916], ["O", 0.1972, 0.2103, 0.2864], ["N", 0.9146, 0.1943, 0.1997], ["Si", 0.6718, 0.1507, 0.6393], ["O", 0.7311, 0.6299, 0.092], ["O", 0.9847, 0.5845, 0.9976], ["O", 0.8421, 0.4821, 0.8203], ["O", 0.0176, 0.0891, 0.5545], ["O", 0.5882, 0.9145, 0.5106], ["O", 0.9472, 0.8069, 0.1434], ["Hf", 0.8646, 0.1557, 0.9959], ["O", 0.9523, 0.6819, 0.791], ["Hf", 0.9332, 0.5006, 0.4296], ["Hf", 0.9766, 0.3843, 0.9], ["O", 0.2633, 0.3652, 0.4569], ["O", 0.3586, 0.8496, 0.1161], ["N", 0.9748, 0.2134, 0.848], ["N", 0.9382, 0.6409, 0.5384], ["Si", 0.338, 0.2914, 0.5584], ["Hf", 0.5127, 0.5459, 0.5453], ["O", 0.1971, 0.5754, 0.0606], ["O", 0.5363, 0.1077, 0.6691], ["O", 0.2415, 0.4371, 0.2387], ["Hf", 0.732, 0.8232, 0.4833], ["O", 0.006, 0.0385, 0.0316], ["O", 0.2014, 0.7503, 0.524], ["O", 0.4251, 0.038, 0.9277], ["O", 0.6049, 0.4308, 0.1403], ["O", 0.1248, 0.4514, 0.8184], ["Hf", 0.3754, 0.096, 0.754], ["O", 0.0469, 0.3736, 0.3707], ["Hf", 0.1415, 0.6368, 0.8781], ["Hf", 0.3035, 0.4032, 0.8134], ["O", 0.2087, 0.0351, 0.8173], ["N", 0.1389, 0.7941, 0.9886], ["N", 0.3775, 0.6007, 0.4224], ["Hf", 0.4862, 0.8339, 0.2317], ["O", 0.6893, 0.659, 0.8055], ["N", 0.5561, 0.4277, 0.4041], ["Hf", 0.0724, 0.6768, 0.1586], ["O", 0.9642, 0.5583, 0.2516], ["O", 0.4026, 0.1809, 0.4903], ["O", 0.6496, 0.4697, 0.6568], ["O", 0.2582, 0.2329, 0.67], ["O", 0.7952, 0.4128, 0.3511], ["Hf", 0.9986, 0.7834, 0.6356], ["Si", 0.279, 0.7181, 0.4031], ["Hf", 0.088, 0.1126, 0.1875], ["Si", 0.1838, 0.3408, 0.3394], ["O", 0.5996, 0.8817, 0.8425], ["N", 0.5637, 0.1909, 0.0488], ["O", 0.7561, 0.0335, 0.6345], ["O", 0.4036, 0.4046, 0.6325], ["N", 0.6907, 0.2557, 0.5239], ["N", 0.9658, 0.938, 0.7746], ["O", 0.834, 0.3433, 0.0245], ["O", 0.0493, 0.01, 0.3249], ["O", 0.3125, 0.5821, 0.8255], ["Hf", 0.7964, 0.598, 0.6633], ["Hf", 0.7665, 0.9282, 0.7801], ["Hf", 0.4306, 0.4828, 0.2887], ["Si", 0.2015, 0.4306, 0.0886], ["N", 0.6726, 0.2306, 0.2728], ["O", 0.3455, 0.9588, 0.6152], ["O", 0.465, 0.688, 0.6692], ["O", 0.3696, 0.8369, 0.3871], ["N", 0.7481, 0.0651, 0.8968], ["O", 0.3635, 0.8239, 0.8431], ["Hf", 0.3138, 0.7907, 0.6671], ["Hf", 0.0536, 0.093, 0.736], ["N", 0.3038, 0.3725, 0.9977], ["O", 0.8264, 0.0636, 0.3841], ["Hf", 0.916, 0.3778, 0.1801], ["O", 0.8579, 0.4239, 0.5896], ["Si", 0.736, 0.3541, 0.6339], ["Si", 0.9587, 0.0192, 0.4401], ["O", 0.8026, 0.792, 0.6544], ["O", 0.4049, 0.2479, 0.8457], ["O", 0.5273, 0.5956, 0.9742], ["O", 0.691, 0.8033, 0.3055]]}, "structure_after_r2scan": {"lattice_angstrom": [[11.443, 0.138, 0.121], [0.138, 10.959, 0.029], [0.121, 0.029, 11.094]], "sites_fractional": [["Hf", 0.5295, 0.7328, 0.8472], ["Hf", 0.3753, 0.2062, 0.0028], ["O", 0.2412, 0.0945, 0.0618], ["O", 0.1485, 0.7623, 0.7373], ["O", 0.9323, 0.8804, 0.4751], ["O", 0.192, 0.6993, 0.2931], ["N", 0.071, 0.3329, 0.0972], ["Hf", 0.763, 0.8386, 0.1532], ["O", 0.6769, 0.6644, 0.5326], ["Si", 0.5861, 0.5793, 0.0996], ["Hf", 0.9872, 0.8694, 0.9576], ["O", 0.4775, 0.0057, 0.2833], ["Si", 0.7869, 0.1271, 0.2472], ["Si", 0.575, 0.2942, 0.1558], ["Hf", 0.2681, 0.9299, 0.9684], ["Hf", 0.4325, 0.997, 0.4562], ["O", 0.5924, 0.8594, 0.0928], ["O", 0.4983, 0.63, 0.2112], ["O", 0.8091, 0.8245, 0.954], ["N", 0.7548, 0.0276, 0.1344], ["O", 0.7332, 0.235, 0.7236], ["Hf", 0.6107, 0.0267, 0.9955], ["Hf", 0.8234, 0.6324, 0.9404], ["O", 0.4458, 0.3299, 0.2131], ["Si", 0.6801, 0.3359, 0.3825], ["O", 0.202, 0.2033, 0.2902], ["N", 0.9087, 0.199, 0.1933], ["Si", 0.6754, 0.1385, 0.6256], ["O", 0.7127, 0.6473, 0.0958], ["O", 0.9306, 0.5287, 0.0423], ["O", 0.8574, 0.4982, 0.8119], ["O", 0.0113, 0.0866, 0.549], ["O", 0.5785, 0.9162, 0.4908], ["O", 0.9386, 0.7878, 0.1358], ["Hf", 0.8696, 0.1489, 0.9909], ["O", 0.9771, 0.6922, 0.8674], ["Hf", 0.9502, 0.4822, 0.4446], ["Hf", 0.9715, 0.3857, 0.8973], ["O", 0.3138, 0.3577, 0.4295], ["O", 0.3516, 0.857, 0.1033], ["N", 0.9788, 0.212, 0.8429], ["N", 0.9579, 0.6209, 0.5622], ["Si", 0.3324, 0.3031, 0.5675], ["Hf", 0.5242, 0.551, 0.5561], ["O", 0.1637, 0.5643, 0.0593], ["O", 0.5489, 0.0974, 0.6727], ["O", 0.2367, 0.4366, 0.2353], ["Hf", 0.7352, 0.8414, 0.4943], ["O", 0.0125, 0.0326, 0.0322], ["O", 0.1869, 0.7649, 0.5227], ["O", 0.4287, 0.0326, 0.9228], ["O", 0.6201, 0.4355, 0.1181], ["O", 0.1192, 0.4637, 0.8383], ["Hf", 0.3912, 0.063, 0.7431], ["O", 0.0867, 0.3746, 0.4209], ["Hf", 0.1506, 0.6466, 0.881], ["Hf", 0.2875, 0.4027, 0.7985], ["O", 0.2142, 0.0373, 0.7971], ["N", 0.1453, 0.7966, 1.0], ["N", 0.3734, 0.6153, 0.4551], ["Hf", 0.4651, 0.8396, 0.2196], ["O", 0.6955, 0.6608, 0.8137], ["N", 0.5695, 0.4447, 0.4015], ["Hf", 0.0696, 0.6705, 0.1751], ["O", 0.9797, 0.5464, 0.272], ["O", 0.3708, 0.1595, 0.5497], ["O", 0.6514, 0.4642, 0.6619], ["O", 0.2176, 0.3082, 0.6559], ["O", 0.8087, 0.4057, 0.3495], ["Hf", 0.0095, 0.7845, 0.6178], ["Si", 0.2721, 0.7242, 0.4089], ["Hf", 0.0859, 0.1362, 0.1738], ["Si", 0.2009, 0.3362, 0.3427], ["O", 0.6052, 0.8926, 0.8423], ["N", 0.5501, 0.1977, 0.044], ["O", 0.7517, 0.0103, 0.6169], ["O", 0.4157, 0.4038, 0.6316], ["N", 0.6845, 0.2523, 0.5143], ["N", 0.9674, 0.9377, 0.7771], ["O", 0.833, 0.3292, 0.0109], ["O", 0.0466, 0.0214, 0.3121], ["O", 0.3002, 0.5881, 0.7857], ["Hf", 0.7936, 0.5955, 0.6614], ["Hf", 0.7774, 0.9273, 0.786], ["Hf", 0.424, 0.4848, 0.312], ["Si", 0.1936, 0.418, 0.0889], ["N", 0.6721, 0.2383, 0.2623], ["O", 0.3606, 0.9241, 0.6152], ["O", 0.4833, 0.6843, 0.6817], ["O", 0.353, 0.844, 0.3774], ["N", 0.7489, 0.0705, 0.8921], ["O", 0.3618, 0.8231, 0.8366], ["Hf", 0.3126, 0.7534, 0.6673], ["Hf", 0.0545, 0.0901, 0.7294], ["N", 0.2973, 0.3752, 0.9885], ["O", 0.8266, 0.0645, 0.3789], ["Hf", 0.9041, 0.3888, 0.1692], ["O", 0.8509, 0.4132, 0.587], ["Si", 0.7322, 0.3447, 0.6269], ["Si", 0.96, 0.0215, 0.4287], ["O", 0.823, 0.7844, 0.659], ["O", 0.3762, 0.2331, 0.8189], ["O", 0.5155, 0.6113, 0.9793], ["O", 0.7326, 0.8063, 0.3212]]}, "run_times": ["r²SCAN and HSE06 on the channel's crystal in our DFT code (4 atoms): 11 s on 16 vCPUs (Intel Xeon).", "melt, quench and vibrations of the glass with PET-MAD, 6 runs (104 atoms): 2,120 to 2,513 s each on 4 vCPUs (AMD EPYC).", "r²SCAN relaxation of the glass in our DFT code, 6 runs (104 atoms): 270 to 1,382 s each on 16 vCPUs (Intel Xeon).", "levels of the glass in our DFT code, once with HSE06 and twice with dielectric-dependent PBE0, 6 runs (104 atoms): 652 to 1,276 s each on 16 vCPUs (Intel Xeon).", "melt and quench of the insulator on the channel with PET-MAD, 10 runs (289 atoms): 601 to 1,875 s each on 16 vCPUs (AMD EPYC, Intel Xeon).", "r²SCAN relaxation of the stack in our DFT code, 10 runs (379 atoms): 541 to 1,577 s each on 16 vCPUs (Intel Xeon)."]}